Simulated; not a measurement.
{"formula": "Ca5Au2Sb", "space_group": "I4/mcm", "property": "Bader charges", "method": {"name": "r²SCAN, with Bader's analysis of the density", "program": "our DFT code", "known_error": "In our tests on over 100 crystals, our DFT code's and VASP's mean charges of an element differed by 0.01 e in the median, and by about 0.3 e at most, in perchlorates, where our DFT code's match a calculation with all the electrons."}, "notes": ["A Bader charge is not an oxidation state: in a salt it's usually smaller, and in an alloy it also counts how the atoms share the space.", "Our own script averages the atoms' charges, and gives any maximum of the density on a bond between two like atoms of a non-metal or metalloid to those atoms.", "Electrons between the atoms, as in an electride, count as an atom's unless the density has a maximum there.", "The values leave out spin–orbit coupling."], "caution": "The crystal's structure or ground state is in some doubt; see the notes after the results.", "values": {"mean_charges_e": {"Ca": 1.3, "Au": -2.07, "Sb": -2.36}, "mean_basin_volumes_Å3": {"Ca": 17.1, "Au": 43.2, "Sb": 59.2}}, "structure": {"cell": {"a": 7.95, "c": 14.613}, "sites": [["Ca", "4c", 0, 0, 0], ["Ca", "16l", 0.1692, 0.6692, 0.1392], ["Au", "8h", 0.373, 0.873, 0], ["Sb", "4a", 0, 0, 0.25]], "relaxed_in": "r²SCAN", "starting_structure": "a calculated one, made by putting other elements into a structure from the Materials Project or the Crystallography Open Database and relaxing it with the learned potential PET-OMat"}, "ground_state": {"method": "r²SCAN", "program": "our DFT code", "energy_above_hull_meV_per_atom": 27, "magnetic_order": "ferromagnetic"}, "notes_on_the_results": {"notes": ["The remaining notes are on the crystal's structure and ground state.", "DFT often gives a metal weak moments that the real one lacks, so this one's may not be real."]}, "run_times": {"this_property": ["Our DFT code, r²SCAN single point with Bader charges (16 atoms, 200 k-points, spin-polarised): 50 s on 16 vCPUs (AMD EPYC)."]}}